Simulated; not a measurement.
{"capacitor": "A film of wurtzite Al₀.₆₇Sc₀.₃₃N (0001), 8 cation planes thick, at the polar bulk's lattice, between Pt(111) electrodes", "model": "It's a periodic stack at 0 K, which starts as one domain with abrupt, coherent interfaces, though the search may move their outermost anions. One slab of the electrode joins the film's top to the next image's bottom, which shorts the capacitor. The cell's area is 27.6 Å², each plane has 3 of the film's cations, and the electrodes are strained onto it. The alloy is one ordered arrangement, with the same composition in every layer, and its rarer cations in zigzag chains of neighbours across the film, so its gap can differ from a random alloy's. Unless a change is named, the film starts stoichiometric, in whole bilayers. Polarisation is counted from the flat, layered form's, so it points to the metal-polar face.", "method": "Plane-wave PAW DFT in VASP 6.6.1 at 520 eV, with 6 irreducible k-points, Gaussian smearing of 0.15 eV and no spin. For each face the learned potential PET-MAD proposed structures, from a basin-hopping search of the registry and the outermost atoms' places, at one orientation of the electrode. Where it found several low ones, they were ranked by three DFT steps each, in a film of 6 cation planes whose middle was held as in the bulk. The whole stack's atoms and its third cell vector were then relaxed in r²SCAN+rVV10, with PET-MAD proposing the steps. Every other method is a single point on that structure. A barrier is the distance from the Fermi level to the film's band edge, extrapolated to its outermost cations along the straight line of the electrostatic potential at its middle's atoms, whose slope is the field. In a polar (001) fluorite that line is fitted with a tail from each face, which falls to 31% a plane, so its field is the one that the middle would have without the faces' distortions. r²SCAN+rVV10's edges are those of a crystal that repeats the film's middle, on a Γ-centred mesh and without spin–orbit coupling. Each other method's edges are those, moved by its difference from r²SCAN+rVV10 in the bulk. r²SCAN+rVV10, PBEsol, LDA and RPBE, whose gaps are too small, are each self-consistent in the whole stack, as is TASK, whose gap is wider. The values with HSE06's edges keep r²SCAN+rVV10's potential and Fermi level in the stack. The polarisation is the Berry phase of the crystal that repeats the middle, and the displacement field adds the electrons' response to the film's field, by PBEsol's optical permittivity. A layer's offset is null where it lacks a fifth or more of the bulk's anions. A contact is a pair within 1.2 times the sum of its covalent radii, and isn't a bond where anions lie between two metals.", "known_errors": "These ideal interfaces miss our marks against measured ones, which are rough, oxidised and full of defects. Our 52 barriers with HSE06's edges are a mean of 0.6 eV (28%) off, counting three that we couldn't calculate as wholly wrong, and their changes between electrodes 0.47 eV (94%), with 71% of signs right. In GaN the Fermi level always came out too near the valence band, by up to 1.2 eV. In our own tests, HSE06 in the whole stack differed from its edges alone by a mean of 0.15 eV, and by up to 0.7 (25%). An electrode twice as thick moved two stacks' barriers by up to 0.07 eV (3%), and Quantum ESPRESSO matched VASP's PBEsol barriers to a mean of 0.01 eV (under 1%). The barriers' changes on switching also miss our mark. Eight are a mean of 0.7 eV (130%) from measured ones, which is worse than guessing no change. SrRuO₃'s screening length on BaTiO₃ is 2.1 and 3.4 times two measured ones. An electrode twice as thick moved two stacks' changes by 0.05 eV (14 and 10%). Faces of nearly the same energy can have very different barriers, and the search can miss a lower one. Between HfO₂, Hf₀.₅Zr₀.₅O₂ and ZrO₂ on one electrode, beyond the usual shift between those films, 30% of the barriers differed by over 0.25 eV (14% of their mean), and the worst by 2.5 eV, which can reverse the change on switching. So such a difference may come from the face that was found, and not from the film or electrode.", "numerical_checks": "The relaxation took 3 DFT points, and left a largest force of 0.023 eV/Å. A single point with spin ended with moments of up to 0.19 µB, on Pt, and an energy 0.010 eV a cell lower. A finer k-mesh moves PBEsol's barriers by up to 0.013 eV (0.5% of its gap), and the voltage across the film from 0.333 to 0.331 V (by 1%). Spin moves r²SCAN+rVV10's barriers by up to 0.003 eV (0.1% of its gap), and the voltage across the film from 0.352 to 0.353 V (by 0%).", "the_film's_bulk": {"lattice": "stress-free", "atoms_in_its_cell": 12, "that_cell's_r²SCAN+rVV10_edges_A": [5.636, 5.657, 4.96], "angles_deg": [90.0, 90.0, 119.9], "gaps_eV": {"r²SCAN+rVV10": 3.28, "PBEsol": 2.8, "LDA": 2.75, "RPBE": 2.94, "TASK": 3.93, "HSE06": 4.2}, "the_polar_phase's_r²SCAN+rVV10_polarisation_across_the_film_uC_per_cm2": 106.3, "its_PBEsol_optical_permittivity": 5.7}, "the_electrodes": {"crystal": "fcc Pt", "face": "Pt(111)", "r²SCAN+rVV10_bulk_a_b_c_A": [3.935, 3.935, 3.935], "principal_strains_to_fit_the_film_percent": [1.8, 1.3], "atomic_planes": 5, "atoms_in_its_first_plane": {"Pt": 4}}, "on_switching": {"about": "The downward state is the upward one inverted. Each polarity has its own lowest interfaces, so these include any change in their bonding or registry, which a real electrode may not follow. The effective screening length is ε₀ times the barrier's change over the displacement field's, and is negative where that bonding outweighs the imperfect screening.", "either_electrode": {"electron_barrier_with_the_polarisation_pointing_away_less_towards_it_eV": {"r²SCAN+rVV10": -0.35, "PBEsol": -0.33, "LDA": -0.31, "RPBE": -0.33, "TASK": -0.37, "the_methods_agree_in_sign": "yes", "PBEsol_on_a_finer_k-mesh": -0.33, "r²SCAN+rVV10_with_spin": -0.35}, "r²SCAN+rVV10_effective_screening_length_A": -0.014}}, "polarised_upwards": {"outcome": "It stays polar, with 102% of the bulk's polarisation across its middle.", "between_the_outermost_cation_planes_A": 17.48, "barriers_at_the_bottom_and_top_eV": {"HSE06's edges on r²SCAN+rVV10's line-up": {"for_electrons": [2.21, 2.56], "for_holes": [2.05, 1.7]}, "r²SCAN+rVV10": {"for_electrons": [1.87, 2.22], "for_holes": [1.47, 1.12]}, "PBEsol": {"for_electrons": [1.55, 1.88], "for_holes": [1.31, 0.97]}, "LDA": {"for_electrons": [1.52, 1.83], "for_holes": [1.29, 0.98]}, "RPBE": {"for_electrons": [1.66, 1.98], "for_holes": [1.34, 1.02]}, "TASK": {"for_electrons": [2.36, 2.73], "for_holes": [1.63, 1.26]}, "PBEsol_on_a_finer_k-mesh": {"for_electrons": [1.54, 1.87], "for_holes": [1.32, 0.99]}, "r²SCAN+rVV10_with_spin": {"for_electrons": [1.87, 2.22], "for_holes": [1.48, 1.12]}}, "upward_field_in_the_film_MV_per_cm": {"r²SCAN+rVV10": 2.0, "PBEsol": 1.9, "LDA": 1.8, "RPBE": 1.9, "TASK": 2.1}, "r²SCAN+rVV10_in_the_middle": {"upward_polarisation_of_its_structure_at_no_field_uC_per_cm2": 108.1, "upward_displacement_field_uC_per_cm2": 109.1, "strain_across_the_film_percent": 0.2}, "r²SCAN+rVV10_cation_planes_from_the_bottom": {"height_A": [0.0, 2.51, 5.0, 7.49, 9.97, 12.46, 14.94, 17.48], "cations'_offset_above_their_layer's_anions_A": [0.45, 0.52, 0.52, 0.51, 0.51, 0.51, 0.51, 0.56], "that_offset_in_the_bulk_A": [0.5, 0.5, 0.5, 0.5, 0.5, 0.5, 0.5, 0.5], "states_at_the_Fermi_level_per_eV_and_cation": [0.022, 0.0027, 0.00034, 8.6e-05, 0.00033, 0.0008, 0.0099, 0.017], "cations'_mean_Bader_charge_e": [2.23, 2.23, 2.22, 2.23, 2.23, 2.23, 2.23, 2.19]}, "r²SCAN+rVV10_interfaces": {"bottom": {"outermost_cations_to_the_electrode's_first_plane_A": 2.58, "that_plane's_buckling_A": 0.4, "outermost_non-metals'_heights_beyond_those_cations_A": {"N": [0.32, 0.51, 0.51]}, "contacts_from_the_film_to_the_electrode": [{"pair": "N–Pt", "per_nm2": 10.9, "shortest_and_mean_A": [2.09, 2.12]}, {"pair": "Sc–Pt", "per_nm2": 14.5, "shortest_and_mean_A": [2.67, 3.32]}, {"pair": "Al–Pt", "per_nm2": 21.7, "shortest_and_mean_A": [3.01, 3.05]}], "Bader_charge_of_the_electrode's_nearer_half_e_per_nm2": 0.66, "outermost_non-metals'_mean_Bader_charges_e": {"N": -1.82}, "search": "PET-MAD relaxed 192 structures, and DFT tried 4. In J/m² over the chosen one they had 0.00, 0.01, 0.24, 0.23 in r²SCAN+rVV10, roughly, and 0.00, 0.07, 0.19, 0.21 on PET-MAD."}, "top": {"outermost_cations_to_the_electrode's_first_plane_A": 2.41, "that_plane's_buckling_A": 0.07, "outermost_non-metals'_heights_beyond_those_cations_A": {"N": [-0.62, -0.62, -0.46]}, "contacts_from_the_film_to_the_electrode": [{"pair": "Al–Pt", "per_nm2": 7.2, "shortest_and_mean_A": [2.53, 2.54]}, {"pair": "Sc–Pt", "per_nm2": 14.5, "shortest_and_mean_A": [2.7, 3.13]}], "Bader_charge_of_the_electrode's_nearer_half_e_per_nm2": -5.29, "outermost_non-metals'_mean_Bader_charges_e": {"N": -2.18}, "search": "PET-MAD relaxed 192 structures, and DFT tried 4. In J/m² over the chosen one they had 0.00, 0.02, 0.01, 0.26 in r²SCAN+rVV10, roughly, and 0.00, 0.01, 0.03, 0.30 on PET-MAD."}}, "r²SCAN+rVV10_structure": {"formula": "N24Sc8Al16Pt20", "cell_A": [[5.636, 0.0, 0.0], [-2.818, 4.905, 0.0], [0.283, 1.687, 31.481]], "atoms_x_y_z_A": "Pt 2.91 3.26 -4.87; Pt 4.21 0.83 -4.87; Pt 1.46 0.91 -4.84; Pt 0.04 3.31 -4.80; Pt 0.02 0.02 -2.83; Pt -1.29 2.34 -2.52; Pt 1.53 2.59 -2.52; Pt -0.14 4.90 -2.43; N -1.01 1.87 -0.51; N 1.81 3.07 -0.51; N 2.17 0.02 -0.32; Sc 0.01 0.02 -0.16; Al 0.07 3.25 0.08; Al 2.89 1.69 0.08; N 0.14 3.14 1.96; N 2.96 1.80 1.96; N 5.55 0.02 2.06; Sc 1.98 0.02 2.47; Al -0.89 1.68 2.54; Al 1.93 3.26 2.54; N -0.96 1.79 4.42; N 1.85 3.15 4.42; N 2.07 0.02 4.62; Sc -0.01 0.02 4.97; Al 0.07 3.24 5.02; Al 2.89 1.70 5.02; N 0.15 3.14 6.90; N 2.97 1.80 6.90; N 5.55 0.02 7.12; Sc 2.01 0.02 7.43; Al -0.89 1.70 7.52; Al 1.93 3.24 7.52; N -0.97 1.80 9.39; N 1.85 3.14 9.39; N 2.09 0.02 9.59; Sc -0.01 0.02 9.91; Al 0.07 3.24 10.00; Al 2.89 1.70 10.00; N 0.15 3.13 11.88; N 2.97 1.80 11.88; N 5.55 0.02 12.07; Sc 2.01 0.02 12.38; Al -0.89 1.70 12.49; Al 1.93 3.24 12.49; N -0.96 1.80 14.37; N 1.85 3.14 14.37; N 2.09 0.02 14.53; Sc 0.01 0.02 14.87; Al 0.07 3.25 14.97; Al 2.89 1.69 14.97; N 0.14 3.15 16.86; N 2.96 1.79 16.86; N 5.54 0.02 17.02; Al -0.89 1.69 17.47; Al 1.93 3.26 17.47; Sc 2.00 0.02 17.49; Pt 0.28 0.09 19.87; Pt -1.13 2.52 19.87; Pt 1.70 2.55 19.88; Pt 3.12 0.08 19.94; Pt -1.13 4.16 22.17; Pt 0.28 1.70 22.17; Pt 3.10 1.71 22.19; Pt 1.70 4.16 22.20; Pt 0.30 3.36 24.41; Pt 3.13 3.35 24.41; Pt 4.53 0.89 24.42; Pt 1.72 0.91 24.43"}}, "run_times": ["r²SCAN+rVV10 relaxation of the film's bulk crystal in VASP (12 atoms): 1,844 s on 32 vCPUs (AMD EPYC).", "r²SCAN+rVV10, PBEsol, LDA, RPBE, TASK band edges of the film's bulk crystal in VASP (12 atoms): 82 s on 32 vCPUs (Intel Xeon).", "HSE06 band edges of the film's bulk crystal in VASP (12 atoms): 927 s on 32 vCPUs (AMD EPYC).", "r²SCAN+rVV10 Berry phases and PBEsol optical permittivity of the film's bulk crystal in VASP (12 atoms): 672 s on 32 vCPUs (AMD EPYC).", "r²SCAN+rVV10 relaxation of an electrode's bulk crystal in VASP (4 atoms): 309 s on 16 vCPUs (AMD EPYC).", "search for an interface's structure with the learned potential PET-MAD, 2 runs (44 atoms): 231 to 263 s each on 32 vCPUs (AMD EPYC, Intel Xeon).", "first relaxation of a capacitor with the learned potential PET-MAD, 8 runs (56 to 68 atoms): 16 to 23 s each on 8 vCPUs (AMD EPYC, Intel Xeon).", "r²SCAN+rVV10 relaxation of a capacitor in VASP, with steps from PET-MAD, 8 runs (56 to 68 atoms): 666 to 1,033 s each on 32 vCPUs (AMD EPYC, Intel Xeon).", "r²SCAN+rVV10 single point of a capacitor in VASP, with Bader charges by critic2 (68 atoms): 491 s on 32 vCPUs (AMD EPYC).", "PBEsol, LDA, RPBE single points of a capacitor in VASP (68 atoms): 465 s on 32 vCPUs (AMD EPYC).", "PBEsol single point of a capacitor in VASP (68 atoms): 540 s on 32 vCPUs (AMD EPYC).", "r²SCAN+rVV10 single point of a capacitor with spin in VASP (68 atoms): 1,112 s on 32 vCPUs (AMD EPYC).", "TASK single point of a capacitor in VASP (68 atoms): 407 s on 32 vCPUs (AMD EPYC).", "r²SCAN+rVV10 band edges and Berry phase of a crystal that repeats the film's middle in VASP (12 atoms): 129 s on 32 vCPUs (AMD EPYC)."]}